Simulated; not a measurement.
{"formula": "CuFe5O8", "space_group": "F-43m", "property": "piezoelectric response", "method": {"name": "PBEsol+U (U = 7 eV on Cu and 3.5 eV on Fe), from the Berry phases and stresses of strained cells, the Born charges and the vibrations at Γ, at 0 K, in its magnetic order", "program": "dft", "known_error": "In our tests of r²SCAN on three crystals like wurtzite, d₃₃ was 2 to 20% from the measured one, and a soft crystal's coefficients, or those whose electrons' and atoms' parts largely cancel, can be much further off; none of those tests was on a magnet or was in PBEsol+U."}, "notes": ["The coefficients are the independent ones of one domain, in Voigt's notation, with x along a and y in the plane of a and b. e is for a held strain, and d for a free crystal. Both change sign in the inverted crystal.", "The remaining notes are on the crystal's structure and ground state.", "r²SCAN binds monovalent Cu in oxides too weakly against divalent Cu and the metal, by about 0.1 eV for each Cu atom in our test against measurement. So it makes Cu₂O unstable against CuO and Cu, though the real one is stable.", "r²SCAN+U can choose the wrong magnetic order, or give one to a crystal that really has none."], "caution": "The crystal's structure or ground state is in some doubt; see the notes after the results.", "structure": {"cell": {"a": 8.433}, "sites": [["Cu", "4a", 0, 0, 0], ["Fe", "4c", 0.25, 0.25, 0.25], ["Fe", "16e", 0.6276, 0.6276, 0.6276], ["O", "16e", 0.3813, 0.3813, 0.3813], ["O", "16e", 0.8644, 0.8644, 0.8644]], "relaxed_in": "r²SCAN+U (U = 2.5 eV on Fe)", "starting_structure": "a calculated one from the Alexandria database"}, "values": {"largest_longitudinal_e_C_per_m2": 0.16, "largest_longitudinal_d_pC_per_N": 1.1, "largest_shear_d_pC_per_N": 2.0, "size_of_hydrostatic_d_pC_per_N": 0.0, "largest_longitudinal_g_mV_m_per_N": 6.9, "largest_thickness_coupling_k2_percent": 0.1, "largest_shear_thickness_coupling_k2_percent": 0.2, "largest_clamped_film_e31f_C_per_m2": 0.16, "largest_harvesting_figure_GPa": 0.16, "e_C_per_m2": {"e14": -0.14}, "d_pC_per_N": {"d14": -2.0}, "elastic_constants_GPa": {"C11": 238, "C12": 138, "C44": 71.3}}, "ground_state": {"method": "r²SCAN+U", "program": "dft", "energy_above_hull_meV_per_atom": 56, "magnetic_order": "ferrimagnetic"}, "notes_on_the_results": {"notes": ["In r²SCAN+U the gap is under 0.3 eV, so the crystal was relaxed again in PBEsol+U, with a U of 7 eV on Cu and 3.5 eV on Fe. These results are for that crystal, and the structure that is given is the one from which it began. The new cell is 0.3% larger, and its gap on the k-mesh is 0.65 eV. Part of any difference from a crystal whose values are in another functional is then the functional's.", "The longitudinal e is largest in size along [111], at −0.16 C/m². Of that, −0.22 comes from the electrons with the atoms held, and +0.06 from the atoms' shifts, to which the vibration at 315 cm⁻¹ (58% Fe and 40% O, by kinetic energy) gives +0.28.", "A plate's most nearly longitudinal thickness vibration has a coupling k² of up to 0.1%, with the plate's normal along [111]. Along it, the static permittivity with the cell held is 18.7, and the stiffness against stretching is 266 GPa. A shear thickness vibration's k² is up to 0.2%, with the normal along [110]. Its motion is along (x, y, z) = (0.00, 0.00, 1.00), with an e of 0.14 C/m² in size and a stiffness at zero field of 71.3 GPa. The static permittivity along that normal is 18.7.", "In a film that its substrate holds in the plane, the transverse coefficient e₃₁,f, which is the charge on its faces for a stretch in the plane, is up to 0.16 C/m² in size, with the film's normal along (x, y, z) = (0.53, 0.53, 0.67). With that normal, e₃₁,f is +0.16 C/m² for a stretch along (x, y, z) = (0.71, −0.71, 0.00), against +0.14 for one across that. Of the +0.16, +0.22 comes from the electrons with the atoms held, and −0.06 from the atoms' shifts, to which the vibration at 315 cm⁻¹ (58% Fe and 40% O, by kinetic energy) gives −0.28. The harvesting figure e₃₁,f²/ε is up to 0.16 GPa, with the normal along (x, y, z) = (0.53, 0.53, 0.67), where the film's relative permittivity is 18.7.", "In size, the largest longitudinal d is 1.1 pC/N, along [111]. The largest voltage coefficient g of a plate with electrodes on its faces, which is d over the free crystal's permittivity, both along its normal, is 6.9 mV m/N, along [111]. The largest shear coefficient of any cut is 2.0 pC/N in size, with the field along [001], and the shear in the plane normal to the field. The crystal isn't polar, so an equal pressure on all sides gives no polarisation.", "The remaining notes are on the crystal's structure and ground state.", "Learned potentials relaxed some other structures of this formula and put them higher, and DFT didn't calculate them, so one may still be lower.", "The crystal has moments on Cu, which has no U, and in our tests on such compounds so narrow a gap in r²SCAN+U was typically a seventh of HSE06's."]}, "run_times": {"this_property": ["PBEsol+U single point, 3 runs (14 atoms, spin-polarised): from 9 s (4×4×4 k-mesh) to 31 s (8×8×8 k-mesh) on 4 vCPUs (Intel Xeon), summing to 51 s.", "PBEsol+U relaxation (14 atoms, 5×5×5 k-mesh, spin-polarised, 6 steps): 27 s on 4 vCPUs (Intel Xeon).", "PBEsol+U single point with band energies, 2 runs (14 atoms, 7×7×7 k-mesh, spin-polarised): 11 s (bands at 9 k-points) and 44 s (bands at 49 k-points) on 4 vCPUs (Intel Xeon).", "PBEsol+U DFPT Γ-point phonons, permittivity and Born charges with their ground state (14 atoms, 6×6×6 k-mesh, further k-points of its own for the field's response, spin-polarised): 1.7 min on 16 vCPUs (Intel Xeon).", "PBEsol+U single point with Berry-phase polarisation (14 atoms, 8×8×8 k-mesh, spin-polarised): 14 s on 4 vCPUs (Intel Xeon).", "PBEsol+U single point with Berry-phase polarisation, 2 runs (14 atoms, 8×8×8 k-mesh, spin-polarised): 22 to 31 s each on 16 vCPUs (Intel Xeon).", "Together these used 51 vCPU-minutes."]}}